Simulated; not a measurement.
{"formula": "AgInTeS", "space_group": "Cc", "property": "Seebeck coefficient against doping and temperature", "of": {"carriers": "holes"}, "method": {"name": "Boltzmann equation at a constant relaxation time, on HSE06's bands with spin–orbit coupling, as our own script fitted them to its levels and r²SCAN's", "program": "The DFT code and BoltzTraP2 26.3.1", "known_error": "In our tests on 16 doped crystals with gaps under 1 eV in r²SCAN, it missed 66 measured coefficients by 20 μV/K in the median, and nine in ten by under 70."}, "notes": ["BoltzTraP2 interpolated the bands from 247 k-points that symmetry leaves distinct, and misses further points near the edges by about 1 meV.", "Each mass is that of one parabolic band with as many holes and the same conductivity or Seebeck coefficient.", "The values without an axis are for grains of all orientations side by side. In so low a symmetry the axes are the conductivity's principal ones, which are found anew at each doping and temperature.", "While one sign of carrier conducts, the coefficient depends on how the relaxation time changes with energy, and not on its length. The second set of values has scattering in proportion to the density of states, which in doped crystals missed measurements by more, nearly always falling short, and sometimes had the wrong sign.", "Doping only moves the Fermi level in the static crystal's bands, which is crude at 10²¹ per cm³. Phonon drag and polarons are left out, and whether the crystal can be so doped or so heated isn't calculated.", "The remaining notes are on the crystal's structure and ground state.", "r²SCAN+rVV10 puts Cu's and Ag's filled d levels too high, so such a compound's gap is typically 0.6 to 1.1 eV too narrow, and can close."], "caution": "Some of these results are doubtful; see the notes after them.", "structure": {"cell": {"a": 8.691, "b": 8.729, "c": 7.32, "beta": 124.99}, "sites": [["Ag", "4a", 0, 0.1568, 0], ["In", "4a", 0.0345, 0.3861, 0.5001], ["Te", "4a", 0.1433, 0.1172, 0.7469], ["S", "4a", 0.1464, 0.3856, 0.2531]], "relaxed_in": "r²SCAN+rVV10", "starting_structure": "a calculated one from the Open Quantum Materials Database"}, "values": {"net_doping_per_cm3": [1e+18, 1e+19, 1e+20, 1e+21], "seebeck_coefficient_microvolt_per_K": {"300 K": [412, 229, 114, 57], "600 K": [575, 382, 216, 101], "900 K": [662, 473, 287, 134]}, "seebeck_coefficient_with_scattering_by_density_of_states_microvolt_per_K": {"300 K": [316, 132, 21, 7], "600 K": [443, 249, 86, 19], "900 K": [419, 333, 152, 39]}, "seebeck_coefficient_by_axis_microvolt_per_K": {"best conducting": {"300 K": [400, 217, 107, 60], "600 K": [566, 373, 212, 106], "900 K": [663, 472, 287, 137]}, "second": {"300 K": [432, 250, 124, 45], "600 K": [586, 391, 217, 86], "900 K": [658, 471, 282, 125]}, "third": {"300 K": [426, 244, 118, 64], "600 K": [586, 392, 222, 106], "900 K": [663, 478, 292, 137]}}, "conductivity_over_relaxation_time_1e18_per_ohm_m_s": {"300 K": [0.052, 0.48, 3.4, 23], "600 K": [0.034, 0.34, 2.9, 21], "900 K": [0.026, 0.26, 2.4, 19]}, "conductivity_over_relaxation_time_by_axis_1e18_per_ohm_m_s": {"best conducting": {"300 K": [0.094, 0.85, 5.5, 36], "600 K": [0.056, 0.54, 4.6, 33], "900 K": [0.041, 0.41, 3.8, 30]}, "second": {"300 K": [0.034, 0.32, 2.7, 18], "600 K": [0.026, 0.25, 2.3, 16], "900 K": [0.02, 0.19, 1.8, 14]}, "third": {"300 K": [0.029, 0.28, 2.1, 16], "600 K": [0.022, 0.21, 1.9, 14], "900 K": [0.017, 0.17, 1.6, 13]}}, "undoped_seebeck_coefficient_microvolt_per_K": {"600 K": -665, "900 K": -472}, "undoped_seebeck_coefficient_with_scattering_by_density_of_states_microvolt_per_K": {"600 K": -920, "900 K": -613}, "undoped_seebeck_coefficient_by_axis_microvolt_per_K": {"best conducting": {"600 K": -532, "900 K": -388}, "second": {"600 K": -777, "900 K": -538}, "third": {"600 K": -720, "900 K": -508}}, "undoped_conductivity_over_relaxation_time_1e18_per_ohm_m_s": {"600 K": 7.3e-05, "900 K": 0.0053}, "undoped_conductivity_over_relaxation_time_by_axis_1e18_per_ohm_m_s": {"best conducting": {"600 K": 8.6e-05, "900 K": 0.0061}, "second": {"600 K": 6.9e-05, "900 K": 0.005}, "third": {"600 K": 6.6e-05, "900 K": 0.0048}}, "undoped_carriers_of_each_sign_per_cm3": {"600 K": 330000000000000.0, "900 K": 2.7e+16}, "fermi_level_below_the_valence_band_top_eV": {"300 K": [-0.06, 0.01, 0.1, 0.28], "600 K": [-0.2, -0.08, 0.06, 0.25], "900 K": [-0.38, -0.2, -0.01, 0.22]}, "conductivity_mass_in_electron_masses": {"300 K": [0.54, 0.58, 0.82, 1.2], "600 K": [0.82, 0.84, 0.96, 1.3], "900 K": [1.1, 1.1, 1.2, 1.5]}, "seebeck_mass_in_electron_masses": {"300 K": [0.53, 0.57, 0.91, 1.9], "600 K": [0.94, 0.97, 1.2, 1.8], "900 K": [1.3, 1.3, 1.4, 1.7]}, "highest_power_factor_over_relaxation_time_1e10_W_per_m_K2_s": {"300 K": 7.5, "600 K": 22, "900 K": 34}, "doping_at_that_power_factor_per_cm3": {"300 K": 9e+20, "600 K": 8e+20, "900 K": 8e+20}, "seebeck_coefficient_at_that_power_factor_microvolt_per_K": {"300 K": 59, "600 K": 112, "900 K": 148}, "with_a_coefficient_of_at_least_100_microvolt_per_K": {"highest_power_factor_over_relaxation_time_1e10_W_per_m_K2_s": {"300 K": 5.0}, "doping_at_that_power_factor_per_cm3": {"300 K": 2e+20}, "seebeck_coefficient_at_that_power_factor_microvolt_per_K": {"300 K": 101}}, "gap_of_these_bands_eV": 1.09}, "ground_state": {"method": "r²SCAN+rVV10", "program": "dft", "energy_above_hull_meV_per_atom": 34, "magnetic_order": "none"}, "notes_on_the_results": {"notes": ["The bands are r²SCAN's, corrected by a fit to HSE06's own levels at 42 k-points. Near the edges the fit misses a point that is left out of it by about 3 meV, on average.", "The bands have a gap of 1.09 eV, against a gap of 0.63 eV in r²SCAN with spin–orbit coupling.", "Within 0.3 eV of their top, the valence bands have maxima at Γ (one valley), at Γ (one valley, 0.19 eV lower) and at the zone-boundary point k = (0, 1, 0) (one valley, with one spin, 0.30 eV lower). Here k is in the reciprocal axes of the conventional cell. Valleys with a barrier of under 15 meV between them count as one. Where the coupling parts the spins, a valley that is named for a point may lie beside it.", "The undoped values hang on the gap, and the coefficient above all on the assumption that electrons and holes have the same relaxation time. At 600 and 900 K they hold only for a perfect crystal, since a real one's defects can outnumber so few carriers. At 600 K the coefficient can be tens of μV/K off, since the sums count no state over 18 kT from the Fermi level. At 300 K the gap is too wide for the sums to give them.", "The highest power factor is sought among the dopings of 10¹⁷ to 10²¹ per cm³ that give the coefficient the carriers' own sign, and leave the Fermi level within 0.5 eV of the gap. At 300 K its coefficient is under 100 μV/K in size, so the carriers' own conduction of heat would leave a poor thermoelectric."]}, "run_times": {"this_property": ["r²SCAN single point, 2 runs (8 atoms): 7 s (45 k-points) and 15 s (180 k-points) on 4 vCPUs (AMD EPYC).", "r²SCAN single point with band energies (8 atoms, 5×5×5 k-mesh, bands at 171 k-points): 21 s on 16 vCPUs (AMD EPYC).", "r²SCAN single point with band energies (8 atoms, 5×5×5 k-mesh, bands at 5 k-points): 23 s on 4 vCPUs (AMD EPYC).", "r²SCAN+SOC single point with band energies, 7 runs (8 atoms, 80 k-points): from 19 s (bands at 8 k-points) to 52 s (bands at 82 k-points) on 16 vCPUs (AMD EPYC), summing to 3.8 min.", "Gaussian-process model of a hybrid's correction to the bands, 3 runs: 1 to 2 s each on 4 vCPUs, summing to 4 s.", "HSE06+SOC single point with band energies, 2 runs (8 atoms, 16 k-points, light settings): 3.1 min (bands at 19 k-points) and 5.2 min (bands at 15 k-points) on 16 vCPUs (AMD EPYC).", "BoltzTraP2, band interpolation and Boltzmann transport (8 atoms, 10 bands, 247 irreducible k-points): 15 s on 4 vCPUs (Intel Xeon).", "BoltzTraP2, band interpolation and search for valleys (8 atoms, 10 bands, 247 irreducible k-points): 13 s on 4 vCPUs (Intel Xeon).", "Together these used 3.4 vCPU-hours."]}}